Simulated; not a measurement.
{"formula": "NaBaP3O9", "space_group": "P2_12_12_1", "property": "the gap and the moments in a hybrid functional", "method": {"name": "a hybrid functional, starting from the crystal as relaxed in r²SCAN", "program": "dft", "settings": {"hybrid": "B3LYP"}, "run_in": "B3LYP", "as_run": ["The DFT code calculated the crystal as relaxed in r²SCAN, with no atom moved, in B3LYP, which has 20% exact exchange at every range, with parameters fitted to molecules."], "in_general": "Bands and any moments are made self-consistent in the hybrid from the ground state's magnetic order, with atoms held and without spin–orbit coupling. The less a crystal screens, the more exact exchange it needs. In our tests against 125 nonmagnetic solids' measured gaps, HSE06 was mostly nearer where PBE0 gave under 5 eV, which averaged 0.5 too wide. PBE0 was nearer above. Beyond 6.5 eV both fell short. The DFT code gives the levels and the moments, and our own scripts find the band edges among them."}, "notes": ["The DFT code calculated the crystal as relaxed in r²SCAN, with no atom moved, in B3LYP, which has 20% exact exchange at every range, with parameters fitted to molecules."], "structure": {"cell": {"a": 5.773, "b": 11.09, "c": 12.32}, "sites": [["Na", "4a", 0.102, 0.0245, 0.3647], ["Ba", "4a", 0.0965, 0.3925, 0.4176], ["P", "4a", 0.09, 0.2996, 0.6854], ["P", "4a", 0.1022, 0.6512, 0.6438], ["P", "4a", 0.115, 0.9121, 0.6292], ["O", "4a", 0.0106, 0.0611, 0.9275], ["O", "4a", 0.0218, 0.999, 0.5481], ["O", "4a", 0.0846, 0.1805, 0.7593], ["O", "4a", 0.0816, 0.4028, 0.7766], ["O", "4a", 0.1062, 0.7785, 0.58], ["O", "4a", 0.1224, 0.8038, 0.8846], ["O", "4a", 0.1576, 0.062, 0.1807], ["O", "4a", 0.169, 0.3741, 0.1943], ["O", "4a", 0.1845, 0.6931, 0.1271]], "relaxed_in": "r²SCAN", "starting_structure": "a measured one from the Crystallography Open Database"}, "values": {"band_gap_by_B3LYP_in_eV": 7.74}, "notes_on_the_results": {"notes": ["Band gap (B3LYP): 7.74 eV, direct, at Γ. The valence bands are as high at a point near k = (0.38, 0.17, 0.06), to within 0.01 eV. r²SCAN's own gap is 6.32 eV, and direct. Here k is in the reciprocal axes of the conventional cell."]}, "run_times": {"this_calculation": ["B3LYP single point with band energies (56 atoms, 8 k-points, bands at 5 k-points): 2.1 min on 32 vCPUs (Intel Xeon)."]}}